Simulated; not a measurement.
{"material": "amorphous GeZnO₃ on 4H-SiC", "family": "amorphous insulators on GaN and silicon carbide", "design": {"channel": "4H-SiC", "host": "Ge", "guest": "Zn", "share": 0.5, "nitrogen": 0}, "what": "band alignment of amorphous GeZnO₃ on 4H-SiC(0001)", "method": "The line-up is the mean of 10 stacks in r²SCAN, and the insulator's edges are the median of 6 vibrating cells in dielectric-dependent PBE0. All were quenched with the learned potential PET-MAD. The channel's edges are HSE06's, with spin–orbit coupling. The code is our DFT code, but for the channel's lattice and spin–orbit shift and the permittivity, which are VASP's. The interfaces are abrupt, with no interlayer. A stack has a gap if r²SCAN gives it over 0.3 eV at its one k-point. The others are averaged in, and the barriers are unsound if they are the majority. The optical permittivity is from r²SCAN in VASP.", "check_against_measurements": {"summary": "Barriers for holes were compared with 18 photoemission values from three groups, mostly of simple oxides on GaN. A change of insulator within one group's values was 0.63 eV off, against 1.03 eV for predicting no change, but among the metal oxides alone it was hardly better than predicting no change. Barriers for electrons failed the same check (1.6 eV off, no better than no change), and oxynitrides, the interface's own dipole and the other properties are unchecked.", "properties": {"barrier for holes": {"bar": "missed, with an error in a change of 0.63 eV, where 0.5 was allowed and predicting no change gives 1.03", "least_change_taken_as_resolved": "0.65 eV"}}, "failed": {"barrier for electrons": "an error in a change of 1.63 eV, against a bar of 0.50 and 1.60 for predicting no change"}}, "known_limit": "Against 12 measured cases on GaN and SiC, ten of this method's conduction edges were within about 0.8 eV, as often high as low. MgO's was about 3 eV too low, and that of an oxide of Al and Ti 1.5 eV too high. So a change in the barrier for electrons between insulators was no better than predicting none.", "caveats": ["By our own rule, a cell is partly crystallised if its cations' strongest Bragg peak is over half a perfect crystal's. Glassy ones have 0.15 to 0.4 of it, and some lie between.", "The hybrid's gaps of these glasses can miss those of real films by about 2 eV either way. Silica's is 9.9 eV against a measured 8.9 (Afanas'ev and Stesmans, 2000), and MgO's barriers on GaN are 2.3 eV for holes and 0.1 for electrons, against a measured 1.2 and 2.8 (Supardan and colleagues, 2019)."], "percent_of_stacks_with_a_gap": 80.0, "channel_gap_ev": 3.137, "values": {"electron_barrier_ev": -0.879, "hole_barrier_ev": 2.558, "insulator_gap_ev": 4.816, "density_g_cm3": 4.438, "optical_permittivity": 3.136}, "standard_errors_of_sampling": {"electron_barrier_ev": 0.188, "hole_barrier_ev": 0.204, "insulator_gap_ev": 0.138, "density_g_cm3": 0.046, "optical_permittivity": 0.034}, "partly_crystallised_but_counted_with_the_rest": {"stacks": "0 of 10", "cells_of_the_glass": "0 of 6"}, "definitions": "The barrier for holes is the channel's valence edge less the insulator's, and that for electrons is the insulator's conduction edge less the channel's. By our own rule, the glass's valence edge passes over one filled level for every 20 anions, which in oxides usually puts it 0.2 to 0.7 eV under the highest, and with nitrogen can put it further. Its conduction edge passes over up to as many empty levels that are spread over fewer than ten atoms.", "run_times": ["r²SCAN and HSE06 on the channel's crystal in our DFT code (8 atoms): 8 s on 16 vCPUs (Intel Xeon).", "melt, quench and vibrations of the glass with PET-MAD, 6 runs (125 atoms): 2,520 to 3,848 s each on 4 vCPUs (AMD EPYC).", "r²SCAN relaxation of the glass in our DFT code, 6 runs (125 atoms): 154 to 912 s each on 16 vCPUs (AMD EPYC, Intel Xeon).", "levels of the glass in our DFT code, once with HSE06 and twice with dielectric-dependent PBE0, 6 runs (125 atoms): 476 to 1,098 s each on 16 vCPUs (AMD EPYC, Intel Xeon).", "melt and quench of the insulator on the channel with PET-MAD, 10 runs (295 atoms): 1,031 to 1,804 s each on 16 vCPUs (AMD EPYC, Intel Xeon).", "r²SCAN relaxation of the stack in our DFT code, 10 runs (391 atoms): 221 to 898 s each on 16 vCPUs (AMD EPYC, Intel Xeon)."]}